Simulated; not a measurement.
{"material": "amorphous SiO₂/largely crystalline HfO₂ with an oxide layer of 75% Ga and 25% Be", "family": "dipole layers between amorphous silica and largely crystalline hafnia", "design": {"dopant": "Be", "codopant": "Ga", "share": 75}, "added_cations_1e14_per_cm2": {"Be": 1.81, "Ga": 5.44}, "method": "Learned potentials made this structure. NEP89 quenched the two films, and PET-MAD relaxed them, and then, with every mass set to 25 u, melted the middle of the stack at 5000 K, held it at 3200 K for 4.5 ps, cooled it to 1400 K in 9 ps and then to 100 K, and relaxed it. r²SCAN at 500 eV (PAW, Γ point, dipole correction) then relaxed it for up to 12 steps, towards 0.12 eV/Å. Atoms tagged 0 stayed where the potentials put them, and those tagged 2 moved as one body. The undoped stacks' and crystalline oxides' values were calculated beforehand in the DFT code, with the same PAW files. A threshold shift is the vacuum step of a blank, which is the same stack with a layer of HfO₂, less this stack's.", "check_against_measurements": "This method missed its check: for six elements, differences between mean shifts were 0.32 V off, where 0.25 was allowed and predicting no change gives 0.44. That supports a large change's direction, and not its size. The other quantities are unchecked. No measured shift was compared for Be. No measured shift was compared for Ga.", "limits": "There is no silicon channel, gate metal or fixed charge, and the layer was put at the interface by hand. The potentials have no explicit long-range electrostatics. PET-MAD's energies favour large dipoles more than r²SCAN's do, so it probably exaggerates differences between layers. The slab's free faces can set its gap. The melt's height is fixed by an assumed volume for each oxide, which the added thickness mostly repeats.", "note": "This is one small glass. Its step scatters from glass to glass by 0.6 to 1.2 V, depending on the layer, so only the mean of many is a prediction. A state's shares are as the DFT code divides it among the atoms, and another division would give other shares.", "zero_of_the_shifts": "The blank only adds HfO₂ to HfO₂, which should shift nothing, yet its vacuum step lies 0.26 ± 0.05 V from that of the stack with no layer, for an unknown cause. So the zero of these shifts is unsure by about that much, and those from the blank were mostly more negative than the measured ones.", "threshold_shift_of_all_cells_V": {"mean": 0.163, "standard_error": 0.08, "cells": 128, "mean_from_the_stack_with_no_layer": 0.428}, "r2SCAN": {"vacuum_step_hafnia_less_silica_eV": -1.892, "slab_gap_eV": 3.561, "highest_filled_state_shares": {"Si": 0.04, "O": 0.95, "Hf": 0.0, "Be": 0.01, "Ga": 0.0}, "lowest_empty_state_shares": {"Si": 0.03, "O": 0.53, "Hf": 0.24, "Be": 0.01, "Ga": 0.19}, "threshold_shift_V": 0.265, "largest_force_left_eV_per_angstrom": 0.054, "dopants": {"Be": {"effective_coordination_number": 2.92, "oxygen_bond_angstrom": 1.544, "share_of_its_oxygens_on_Si": 0.5, "share_of_its_oxygens_on_Hf": 0.33}, "Ga": {"effective_coordination_number": 4.21, "oxygen_bond_angstrom": 1.88, "share_of_its_oxygens_on_Si": 0.48, "share_of_its_oxygens_on_Hf": 0.65}}, "Si_O_Si_bridges": 40, "oxygens_on_one_Si": 16, "O_O_bonds": 0}, "structure_from_the_learned_potentials": {"cell_angstrom": [10.5, 10.5, 28.0], "elements": "Si Si O O Si O O Si O Si Si Si O O O O Si Si O O O O Si O O O O O Si O Si O O O O O Si O Si O Si O O O O O O O O O Si O Si Si Si Si O Si O O O O O Si Si O O O O O O Si O O O O O O Hf O O O O O Hf O O Hf O Hf O O Hf O O O Hf Hf O Hf Hf O O Hf O O O O Hf Hf O Hf Hf Hf O O O O Hf O O O O O O O Hf O Hf Hf O O Hf O O O O Hf Hf Hf O Hf O O Be O Be O Ga Ga O O Ga O O Ga O O O O Ga O Ga", "tags": "1001111011100101110100101010010110101001110001111110100011100001001110101122122121122222211111211212222112122221212111122211111121222121212111221111111111111111111", "positions_angstrom": [[8.509, 6.941, 13.542], [10.06, 7.42, 6.128], [2.42, 7.739, 7.266], [3.667, 8.134, 9.599], [8.069, 2.35, 11.368], [0.652, 3.402, 9.346], [6.175, 5.659, 9.885], [6.4, 3.985, 6.674], [5.541, 10.086, 10.325], [2.342, 10.427, 14.707], [9.512, 4.927, 15.609], [7.18, 6.887, 5.822], [9.618, 8.591, 7.18], [4.717, 1.141, 12.382], [2.889, 2.609, 8.19], [0.679, 9.429, 9.401], [0.512, 3.438, 10.978], [7.409, 4.694, 9.432], [6.654, 5.325, 5.732], [1.662, 2.835, 11.875], [2.307, 5.9, 5.471], [6.117, 7.909, 5.091], [4.935, 5.129, 10.819], [0.992, 3.598, 6.665], [4.132, 4.128, 9.851], [8.722, 7.001, 5.262], [0.225, 4.994, 11.393], [6.251, 1.048, 8.238], [8.091, 9.01, 7.545], [5.488, 4.443, 12.18], [3.432, 8.661, 8.117], [2.173, 0.681, 10.518], [1.325, 9.135, 14.867], [0.709, 1.144, 8.112], [8.815, 5.397, 9.638], [4.889, 4.062, 7.244], [9.647, 6.047, 10.832], [2.571, 5.163, 7.945], [4.986, 8.916, 5.716], [1.852, 8.05, 11.509], [1.627, 0.191, 9.1], [3.891, 9.961, 14.766], [0.806, 8.001, 5.224], [0.138, 6.085, 6.889], [6.625, 2.439, 6.093], [6.263, 9.848, 13.068], [7.647, 0.964, 10.674], [7.61, 2.245, 12.999], [7.313, 3.442, 10.466], [10.277, 7.344, 10.193], [3.38, 7.79, 11.127], [2.778, 10.134, 8.109], [0.503, 8.644, 10.772], [1.266, 2.675, 7.999], [3.678, 4.028, 8.31], [6.469, 0.862, 6.613], [3.947, 6.31, 11.315], [5.132, 10.142, 11.871], [9.113, 8.354, 14.073], [7.447, 4.266, 7.874], [7.717, 10.283, 6.557], [4.834, 8.659, 7.322], [3.55, 8.438, 5.029], [6.81, 0.199, 9.523], [1.484, 5.181, 6.719], [7.299, 7.582, 7.307], [9.637, 2.61, 11.411], [7.785, 9.506, 9.041], [10.301, 3.481, 15.195], [5.354, 0.035, 5.689], [4.224, 8.799, 12.147], [2.321, 7.546, 5.652], [9.935, 8.952, 16.827], [5.219, 10.104, 17.834], [3.596, 4.34, 22.919], [6.042, 7.835, 22.967], [7.76, 9.722, 17.471], [6.361, 6.083, 21.155], [7.478, 0.835, 21.435], [4.8, 7.592, 16.248], [3.64, 6.08, 20.959], [1.95, 1.126, 15.862], [7.37, 6.329, 17.378], [8.895, 9.582, 20.958], [7.479, 4.334, 21.441], [8.849, 7.835, 22.916], [3.595, 0.836, 22.91], [2.23, 7.832, 21.437], [6.036, 0.83, 22.96], [8.583, 2.169, 15.018], [7.705, 1.002, 19.297], [4.883, 7.756, 18.948], [6.605, 1.015, 17.507], [10.031, 5.78, 16.88], [8.843, 0.837, 22.911], [5.74, 2.702, 17.724], [9.165, 9.42, 18.853], [10.143, 6.082, 22.544], [7.74, 7.872, 19.302], [2.23, 4.334, 21.441], [4.895, 9.58, 22.538], [6.36, 2.585, 21.153], [1.115, 9.583, 21.157], [6.48, 4.422, 17.157], [9.38, 0.358, 14.681], [6.04, 4.33, 22.971], [9.417, 5.825, 14.299], [8.889, 2.588, 20.959], [4.892, 6.081, 22.547], [2.226, 0.835, 21.439], [3.64, 2.591, 20.96], [8.934, 5.999, 18.764], [7.481, 7.832, 21.44], [3.497, 6.152, 18.893], [1.111, 6.082, 21.15], [10.327, 0.656, 18.762], [8.058, 4.174, 15.75], [6.894, 6.848, 13.816], [9.263, 2.473, 18.883], [8.847, 4.34, 22.916], [3.643, 9.58, 20.954], [1.11, 2.583, 21.149], [2.636, 0.741, 19.295], [2.39, 6.424, 17.082], [4.715, 5.262, 17.61], [10.206, 4.289, 19.087], [3.799, 5.7, 15.748], [8.532, 1.974, 17.029], [10.142, 9.582, 22.546], [1.052, 7.895, 17.358], [0.792, 7.83, 22.966], [0.786, 0.835, 22.968], [4.892, 2.583, 22.546], [2.358, 4.538, 19.295], [0.79, 4.331, 22.967], [7.718, 4.245, 18.993], [3.599, 7.834, 22.909], [3.627, 9.494, 18.884], [10.141, 2.583, 22.544], [6.322, 8.111, 17.547], [2.633, 4.204, 15.33], [5.186, 8.433, 14.423], [6.366, 9.581, 21.147], [8.889, 6.085, 20.958], [1.144, 3.942, 18.644], [1.035, 2.733, 17.636], [2.007, 1.353, 11.886], [8.651, 6.58, 11.995], [5.715, 5.426, 13.631], [1.494, 0.868, 17.851], [6.8, 8.851, 15.547], [4.254, 6.618, 13.983], [1.515, 2.948, 15.8], [10.28, 7.643, 18.917], [2.334, 7.831, 19.276], [6.096, 1.199, 13.596], [5.536, 4.635, 15.283], [2.132, 9.561, 17.453], [1.766, 0.53, 13.296], [10.213, 9.509, 11.864], [0.069, 9.703, 13.592], [6.682, 1.398, 15.325], [8.586, 9.343, 15.608]]}, "structure_after_r2SCAN": {"cell_angstrom": [10.5, 10.5, 28.0], "elements": "Si Si O O Si O O Si O Si Si Si O O O O Si Si O O O O Si O O O O O Si O Si O O O O O Si O Si O Si O O O O O O O O O Si O Si Si Si Si O Si O O O O O Si Si O O O O O O Si O O O O O O Hf O O O O O Hf O O Hf O Hf O O Hf O O O Hf Hf O Hf Hf O O Hf O O O O Hf Hf O Hf Hf Hf O O O O Hf O O O O O O O Hf O Hf Hf O O Hf O O O O Hf Hf Hf O Hf O O Be O Be O Ga Ga O O Ga O O Ga O O O O Ga O Ga", "tags": "1001111011100101110100101010010110101001110001111110100011100001001110101122122121122222211111211212222112122221212111122211111121222121212111221111111111111111111", "positions_angstrom": [[8.354, 7.003, 13.44], [10.06, 7.42, 6.128], [2.42, 7.739, 7.266], [3.652, 8.126, 9.594], [8.038, 2.353, 11.341], [0.64, 3.408, 9.344], [6.15, 5.668, 9.859], [6.4, 3.985, 6.674], [5.496, 10.08, 10.286], [2.171, 10.456, 14.666], [9.32, 4.982, 15.543], [7.18, 6.887, 5.822], [9.618, 8.591, 7.18], [4.578, 1.175, 12.296], [2.889, 2.609, 8.19], [0.674, 9.425, 9.395], [0.465, 3.421, 10.973], [7.397, 4.717, 9.416], [6.654, 5.325, 5.732], [1.633, 2.842, 11.864], [2.307, 5.9, 5.471], [6.117, 7.909, 5.091], [4.921, 5.125, 10.794], [0.992, 3.598, 6.665], [4.13, 4.106, 9.847], [8.722, 7.001, 5.262], [0.102, 4.95, 11.43], [6.251, 1.048, 8.238], [8.091, 9.01, 7.545], [5.458, 4.448, 12.161], [3.432, 8.661, 8.117], [2.168, 0.67, 10.512], [1.157, 9.162, 14.844], [0.709, 1.144, 8.112], [8.792, 5.44, 9.593], [4.889, 4.062, 7.244], [9.617, 6.057, 10.806], [2.571, 5.163, 7.945], [4.986, 8.916, 5.716], [1.84, 8.072, 11.529], [1.62, 0.184, 9.093], [3.724, 10.012, 14.711], [0.806, 8.001, 5.224], [0.138, 6.085, 6.889], [6.625, 2.439, 6.093], [6.162, 9.944, 13.035], [7.584, 0.969, 10.672], [7.52, 2.297, 12.951], [7.314, 3.472, 10.454], [10.368, 7.28, 10.157], [3.351, 7.782, 11.114], [2.778, 10.134, 8.109], [0.492, 8.622, 10.755], [1.266, 2.675, 7.999], [3.678, 4.028, 8.31], [6.469, 0.862, 6.613], [3.926, 6.303, 11.285], [5.049, 10.181, 11.814], [8.966, 8.391, 14.024], [7.447, 4.266, 7.874], [7.717, 10.283, 6.557], [4.834, 8.659, 7.322], [3.55, 8.438, 5.029], [6.786, 0.183, 9.513], [1.484, 5.181, 6.719], [7.299, 7.582, 7.307], [9.617, 2.533, 11.377], [7.776, 9.497, 9.044], [10.13, 3.549, 15.122], [5.354, 0.035, 5.689], [4.195, 8.807, 12.12], [2.321, 7.546, 5.652], [9.714, 9.042, 16.773], [4.988, 10.174, 17.762], [3.345, 4.415, 22.84], [5.79, 7.909, 22.887], [7.524, 9.79, 17.413], [6.11, 6.157, 21.075], [7.227, 0.909, 21.355], [4.613, 7.656, 16.154], [3.389, 6.154, 20.879], [1.771, 1.174, 15.792], [7.157, 6.404, 17.315], [8.644, 9.657, 20.878], [7.227, 4.408, 21.361], [8.598, 7.91, 22.836], [3.344, 0.91, 22.83], [1.978, 7.906, 21.357], [5.785, 0.905, 22.88], [8.43, 2.219, 14.972], [7.462, 1.081, 19.221], [4.632, 7.823, 18.859], [6.376, 1.083, 17.406], [9.838, 5.879, 16.787], [8.591, 0.911, 22.832], [5.537, 2.771, 17.663], [8.928, 9.491, 18.782], [9.892, 6.157, 22.464], [7.497, 7.958, 19.233], [1.978, 4.408, 21.361], [4.643, 9.655, 22.459], [6.109, 2.659, 21.073], [0.864, 9.658, 21.077], [6.26, 4.499, 17.104], [9.222, 0.408, 14.613], [5.789, 4.404, 22.891], [9.182, 5.836, 14.207], [8.637, 2.662, 20.879], [4.64, 6.156, 22.467], [1.975, 0.909, 21.359], [3.388, 2.665, 20.88], [8.711, 6.072, 18.687], [7.23, 7.907, 21.36], [3.249, 6.222, 18.804], [0.859, 6.157, 21.07], [10.104, 0.726, 18.712], [7.89, 4.214, 15.754], [6.733, 6.937, 13.675], [9.022, 2.523, 18.816], [8.596, 4.415, 22.837], [3.391, 9.655, 20.874], [0.858, 2.658, 21.07], [2.396, 0.808, 19.233], [2.192, 6.524, 16.978], [4.49, 5.328, 17.546], [9.964, 4.354, 18.974], [3.607, 5.767, 15.668], [8.337, 1.987, 16.965], [9.89, 9.656, 22.466], [0.825, 7.96, 17.278], [0.54, 7.905, 22.887], [0.534, 0.909, 22.888], [4.64, 2.658, 22.466], [2.098, 4.619, 19.213], [0.538, 4.405, 22.887], [7.472, 4.338, 18.946], [3.347, 7.908, 22.829], [3.395, 9.561, 18.81], [9.889, 2.658, 22.464], [6.098, 8.188, 17.48], [2.477, 4.242, 15.271], [5.026, 8.491, 14.337], [6.114, 9.656, 21.067], [8.637, 6.159, 20.878], [0.903, 4.013, 18.54], [0.832, 2.794, 17.552], [1.957, 1.357, 11.864], [8.59, 6.676, 11.9], [5.558, 5.503, 13.574], [1.268, 0.936, 17.785], [6.628, 8.898, 15.476], [4.087, 6.675, 13.9], [1.343, 2.996, 15.725], [10.038, 7.716, 18.843], [2.085, 7.9, 19.197], [5.959, 1.297, 13.509], [5.37, 4.724, 15.227], [1.901, 9.634, 17.391], [1.605, 0.528, 13.241], [10.123, 9.445, 11.816], [-0.085, 9.728, 13.542], [6.497, 1.497, 15.248], [8.397, 9.399, 15.526]]}, "run_times": ["melt and quench of 2 cells with the learned potential PET-MAD, 64 runs (163 atoms): 2,956 to 6,486 s each on 4 vCPUs (AMD EPYC).", "r²SCAN relaxation, 128 runs (163 atoms): 114 to 1,093 s each on 16 vCPUs (AMD EPYC, Intel Xeon).", "HSE06 single point, 4 runs (163 atoms): 380 to 1,127 s each on 16 vCPUs (AMD EPYC, Intel Xeon)."]}